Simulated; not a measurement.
{"formula": "PbYF5", "space_group": "C2/c", "property": "spin–orbit splittings at the band edges", "method": {"name": "r²SCAN with spin–orbit coupling", "program": "dft", "known_error": "In our tests on 11 semiconductors with no atom heavier than tellurium, r²SCAN's split-off energies were typically 5% under the measured ones (in Carrier and Wei, arXiv:cond-mat/0403409), while its gaps are usually too narrow, and its spin splittings have had only one test against measurement (Sakano et al., arXiv:1205.3005)."}, "notes": ["The bands, and so the gap, were made self-consistent with spin–orbit coupling, with no atom moved.", "The crystal has an inversion, which with time reversal keeps every level twofold, so no band's spins are split.", "Coordinates of k are in the reciprocal axes of the conventional cell.", "The remaining notes are on the crystal's structure and ground state.", "The gap of a halide in r²SCAN is typically 25 to 35% too narrow, by our tests.", "With spin–orbit coupling a gap in r²SCAN is usually too narrow, so it needn't be nearer the real one than the gap without."], "values": {"r²SCAN_gap_without_the_coupling_eV": 5.66, "r²SCAN_gap_with_the_coupling_eV": 5.14, "valence_top_at": "near k = (0.43, 1, 0.4)", "conduction_bottom_at": "near k = (0.03, 1, 0.38)", "valence_spin_splitting_meV": 0, "valence_spin_splitting_coefficient_α_eV_Å": 0, "conduction_spin_splitting_meV": 0, "conduction_spin_splitting_coefficient_α_eV_Å": 0}, "structure": {"cell": {"a": 4.306, "b": 15.825, "c": 5.759, "beta": 93.11}, "sites": [["Pb", "4e", 0, 0.1767, 0.25], ["Y", "4e", 0, 0.4249, 0.25], ["F", "4e", 0, 0.8781, 0.25], ["F", "8f", 0.0087, 0.3108, 0.0049], ["F", "8f", 0.2313, 0.4626, 0.5989]], "relaxed_in": "r²SCAN", "starting_structure": "a calculated one from the Alexandria database"}, "ground_state": {"method": "r²SCAN", "program": "dft", "energy_above_hull_meV_per_atom": 20, "magnetic_order": "none"}, "notes_on_the_results": {"notes": ["Without the coupling, neither edge is a threefold level that lies clear of the other bands, so no split-off energy is given."]}, "run_times": {"this_property": ["r²SCAN+SOC single point with band energies (14 atoms, 48 k-points, with a search for the band edges over many further k-points): 17 s on 16 vCPUs (Intel Xeon)."]}}